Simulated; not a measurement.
{"formula": "La3Ni7Ag2", "space_group": "R-3m", "property": "Bader charges", "method": {"name": "r²SCAN, with Bader's analysis of the density", "program": "our DFT code", "known_error": "In our tests on over 100 crystals, our DFT code's and VASP's mean charges of an element differed by 0.01 e in the median, and by about 0.3 e at most, in perchlorates, where our DFT code's match a calculation with all the electrons."}, "notes": ["Sites are numbered by element in the order of the structure's list, and are given only where an element's atoms differ by 0.05 e or more.", "A Bader charge is not an oxidation state: in a salt it's usually smaller, and in an alloy it also counts how the atoms share the space.", "Our own script averages the atoms' charges, and gives any maximum of the density on a bond between two like atoms of a non-metal or metalloid to those atoms.", "Electrons between the atoms, as in an electride, count as an atom's unless the density has a maximum there."], "structure": {"cell": {"a": 5.197, "c": 25.299}, "sites": [["La", "3a", 0, 0, 0], ["La", "6c", 0, 0, 0.1381], ["Ni", "3b", 0, 0, 0.5], ["Ni", "18h", 0.1657, 0.8343, 0.42], ["Ag", "6c", 0, 0, 0.3329]], "relaxed_in": "r²SCAN", "starting_structure": "a calculated one from the Alexandria database"}, "values": {"mean_charges_e": {"La": 1.28, "Ni": -0.44, "Ag": -0.39}, "charges_of_unlike_sites_e": {"La1": 1.47, "La2": 1.19}, "mean_basin_volumes_Å3": {"La": 20.1, "Ni": 14.6, "Ag": 17.4}}, "ground_state": {"method": "r²SCAN", "program": "our DFT code", "energy_above_hull_meV_per_atom": 80, "magnetic_order": "none"}, "run_times": {"this_property": ["Our DFT code, r²SCAN single point with Bader charges (12 atoms, 500 k-points): 78 s on 4 vCPUs (Intel Xeon)."]}}